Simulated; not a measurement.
{"material": "NbPd₃ on InP(001)", "family": "metallic compounds on III–V and II–VI semiconductors", "design": {"semiconductor": "InP", "face": "(001)", "contact": "NbPd3"}, "name": "NbPd₃ on InP(001)", "semiconductor": "InP", "semiconductor_face": "(001)", "contact": "NbPd3", "contact_structure": "relaxed from COD 1538101", "contact_space_group": "I4/mmm", "spin": "none, so any magnetic order is left out", "terminating_element": null, "segregated_element": null, "method": "Periodic cells of alternating semiconductor and contact, each with two interfaces and its own orientation of the contact, which takes the strain. The learned potential PET-MAD chose each cell's endings and arrangement. Our DFT code then relaxed all but the semiconductor's middle in r²SCAN (PAW, 480 eV). A barrier joins r²SCAN's Fermi level to the bulk's HSE06 band edges through the electrostatic potential in that middle, with spin–orbit coupling in the valence edge. It and the interface energy are means of the cell's two interfaces. The interface energy is against the bulk semiconductor and the strained contact, whose strain energy is the learned potential's, at the chemical potentials given, which are in the middle of any range that is left free, and against the pure element for any added atoms. That with no reservoir has each cell at the potentials that favour it least, of those that the two crystals allow. A relaxation has settled once its forces are under 0.12 eV/Å and the next step promises under 0.03 eV, or once they are under 0.35 eV/Å and two steps have gained under 0.03 eV.", "check_against_measurements": {"summary": "This method failed its comparison with measurements on such contacts. Against 47 published barriers of cleanly laid contacts on III–V crystals, nearly all pure metals and two on an antimony-covered face, it was 0.30 eV off (root mean square), and 0.19 eV too low on average. The difference between two contacts on one crystal was 0.22 eV off, which is worse than the 0.17 eV of predicting none, though the difference between two semiconductors under one metal did beat that. These compounds, the ordered alloys and interface energies are unchecked. So these values are this method's, and aren't known to be a real contact's.", "properties": {}}, "notes": ["with one cell, the barrier is that of the arrangement found, and another search could give a different one", "every interface is clean and at 0 K; the search lets the outer 3 to 4 Å of each crystal mix, which for a reactive metal can take up most or all of the contact, as that may be only 11 Å thick", "the search is short and can miss the lowest arrangement, and the barriers have no image lowering or band bending", "the k-mesh is shifted to leave out the zone's centre, so states at a band's very edge aren't sampled; a negative barrier means that the Fermi level lies in the band, and its size is rough", "VASP supplied the band edges' small steps from the k-mesh to the true extrema, and the spin–orbit shift"], "caution": "Some of these results are doubtful; see the notes after them.", "electron_barrier_eV": 0.37, "hole_barrier_eV": 0.97, "hse06_band_gap_eV": 1.34, "interface_energy_J_per_m2": 0.34, "interface_energy_with_no_reservoir_J_per_m2": 0.8, "values_are": "means over the cells", "cells_without_a_result": 0, "barrier_standard_error_eV": 0.15, "barrier_standard_error_is": "from the difference between a cell's two interfaces", "chemical_potentials_against_the_elements_eV": {"In": -0.38, "P": -0.38, "Nb": -0.89, "Pd": -0.3}, "cells": [{"contact_face": "(110)", "contact_strains_percent": [4.0, 0.9], "area_angstrom2": 69.7, "formula": "In32Nb15P37Pd52", "electron_barrier_eV": 0.37, "hole_barrier_eV": 0.97, "interface_energy_J_per_m2": 0.34, "rough_electron_barriers_at_the_semiconductors_upper_and_lower_faces_from_the_field_in_its_middle_eV": [0.51, 0.22], "k_mesh": [4, 4, 1], "largest_force_eV_per_angstrom": 0.092, "relaxation_settled": true, "thickest_mixed_layer_angstrom": 0.6, "contact_atoms": 67, "contact_atoms_over_3.6_angstrom_from_the_semiconductors": 39, "structure_from_the_learned_potential": {"lattice_angstrom": [[-8.349, 0.0, 0.0], [-4.174, -8.349, 0.0], [4.206, 1.459, 39.677]], "species": ["Pd", "Pd", "Pd", "Pd", "Pd", "Pd", "Nb", "Pd", "Pd", "Pd", "Nb", "Nb", "Pd", "Pd", "Pd", "Pd", "Pd", "Pd", "P", "P", "P", "P", "Pd", "Pd", "In", "In", "In", "In", "P", "P", "P", "P", "In", "In", "In", "In", "P", "P", "P", "P", "In", "In", "In", "In", "P", "P", "P", "P", "In", "In", "In", "In", "P", "P", "P", "P", "In", "In", "In", "In", "P", "P", "P", "P", "In", "In", "In", "In", "P", "P", "P", "P", "In", "In", "In", "In", "P", "P", "P", "P", "In", "In", "In", "In", "P", "P", "P", "P", "Pd", "Pd", "Pd", "Pd", "Pd", "P", "Nb", "Nb", "Pd", "Pd", "Nb", "Pd", "Pd", "Pd", "Pd", "Pd", "Pd", "Pd", "Nb", "Nb", "Nb", "Pd", "Pd", "Pd", "Pd", "Pd", "Pd", "Pd", "Pd", "Pd", "Nb", "Nb", "Nb", "Pd", "Pd", "Pd", "Pd", "Pd", "Pd", "Pd", "Pd", "Pd", "Nb", "Nb", "Nb", "Pd", "Pd", "Pd"], "cartesian_positions_angstrom": [[-10.428, -4.27, -15.96], [-6.271, -4.27, -15.96], [-10.453, -7.054, -15.928], [-6.244, -7.052, -15.928], [-2.091, -1.48, -15.893], [-6.258, -1.481, -15.876], [-4.172, -5.667, -14.651], [-4.171, -2.852, -14.612], [-8.347, -5.712, -14.601], [-8.35, -0.119, -14.581], [-4.172, -0.027, -14.578], [-8.347, -2.852, -14.525], [-2.202, -4.245, -13.254], [-6.146, -4.239, -13.254], [-6.015, -7.019, -13.19], [-10.682, -7.019, -13.191], [-2.026, -1.444, -13.11], [-6.323, -1.442, -13.098], [-8.348, -4.342, -12.436], [-4.171, -0.56, -12.214], [-4.171, -5.449, -12.085], [-8.35, -2.155, -12.011], [-8.35, -6.58, -11.862], [-4.174, -2.92, -11.777], [-6.193, -6.258, -10.393], [-10.507, -6.258, -10.39], [-2.15, -2.062, -10.305], [-6.201, -2.066, -10.304], [-6.206, -8.329, -8.859], [-6.266, -4.187, -8.866], [-10.49, -8.331, -8.86], [-10.429, -4.186, -8.867], [0.0, -0.019, -7.324], [-4.174, 0.017, -7.432], [-8.349, -4.202, -7.383], [-4.173, -4.156, -7.391], [-4.173, -6.246, -5.905], [-8.348, -6.281, -5.909], [-8.348, -2.121, -5.894], [-4.173, -2.066, -5.925], [-6.262, -2.087, -4.428], [-2.087, -2.087, -4.428], [-6.262, -6.262, -4.428], [-10.436, -6.262, -4.428], [-10.436, -8.349, -2.952], [-6.262, -8.349, -2.952], [-6.262, -4.174, -2.952], [-2.087, -4.174, -2.952], [-4.174, -4.174, -1.476], [-8.349, -4.174, -1.476], [0.0, 0.0, -1.476], [-4.174, 0.0, -1.476], [-4.174, -2.087, 0.0], [-8.349, -2.087, 0.0], [-4.174, -6.262, 0.0], [-8.349, -6.262, 0.0], [-10.436, -6.262, 1.476], [-6.262, -6.262, 1.476], [-6.262, -2.087, 1.476], [-2.087, -2.087, 1.476], [-2.087, -4.174, 2.952], [-6.262, -4.174, 2.952], [-10.436, -8.349, 2.952], [-6.262, -8.349, 2.952], [-4.174, 0.0, 4.428], [0.0, 0.0, 4.428], [-4.174, -4.174, 4.428], [-8.349, -4.174, 4.428], [-8.344, -6.269, 5.919], [-4.179, -6.27, 5.892], [-4.164, -2.081, 5.892], [-8.352, -2.082, 5.92], [-2.103, -2.06, 7.398], [-6.24, -2.086, 7.371], [-10.454, -6.261, 7.374], [-6.244, -6.292, 7.393], [-6.231, -4.188, 8.817], [-2.168, -4.165, 8.824], [-6.244, -0.0, 8.849], [-2.072, -0.001, 8.934], [-8.378, -4.172, 10.202], [-4.214, -4.179, 10.42], [-8.291, -0.105, 10.399], [-8.372, -8.241, 10.406], [-4.056, -6.323, 11.854], [-4.22, -2.03, 11.857], [-8.256, -2.259, 11.917], [-8.363, -6.082, 11.924], [-6.228, -0.018, 12.879], [-2.062, -2.568, 12.858], [-6.219, -5.764, 12.859], [-6.225, -2.863, 12.865], [-10.406, -5.516, 12.875], [-2.046, -0.018, 13.49], [-8.315, -4.188, 14.085], [-4.102, -6.975, 14.259], [-8.296, -7.054, 14.244], [-4.14, -4.194, 14.197], [-4.191, -1.416, 14.274], [-8.326, -1.346, 14.26], [-2.059, -2.815, 15.594], [-6.23, -0.021, 15.632], [-6.23, -5.582, 15.598], [-6.234, -2.808, 15.596], [-10.396, -5.591, 15.599], [-2.055, -0.025, 15.771], [-8.299, -1.43, 16.982], [-8.332, -6.97, 16.979], [-4.14, -4.201, 16.861], [-4.142, -1.432, 17.016], [-4.142, -6.965, 17.014], [-8.316, -4.199, 16.883], [-2.056, -0.026, 18.408], [-10.392, -5.588, 18.314], [-6.24, -2.813, 18.308], [-2.042, -2.815, 18.309], [-6.229, -0.026, 18.345], [-6.246, -5.588, 18.315], [-8.316, -4.202, 19.637], [-4.141, -1.424, 19.7], [-4.141, -6.979, 19.699], [-4.142, -4.206, 19.645], [-8.313, -1.42, 19.7], [-8.32, -6.983, 19.705], [-2.063, -2.812, 21.017], [-6.225, -0.031, 21.058], [-6.228, -5.596, 21.031], [-10.406, -5.593, 21.031], [-6.224, -2.816, 21.017], [-2.06, -0.032, 21.091], [-8.316, -6.999, 22.454], [-4.142, -4.209, 22.397], [-8.315, -1.422, 22.443], [-4.139, -6.99, 22.371], [-8.316, -4.196, 22.334], [-4.144, -1.422, 22.396]]}, "structure_relaxed_in_r2scan": {"lattice_angstrom": [[-8.349, 0.0, 0.0], [-4.174, -8.349, 0.0], [4.197, 1.419, 39.675]], "species": ["Pd", "Pd", "Pd", "Pd", "Pd", "Pd", "Nb", "Pd", "Pd", "Pd", "Nb", "Nb", "Pd", "Pd", "Pd", "Pd", "Pd", "Pd", "P", "P", "P", "P", "Pd", "Pd", "In", "In", "In", "In", "P", "P", "P", "P", "In", "In", "In", "In", "P", "P", "P", "P", "In", "In", "In", "In", "P", "P", "P", "P", "In", "In", "In", "In", "P", "P", "P", "P", "In", "In", "In", "In", "P", "P", "P", "P", "In", "In", "In", "In", "P", "P", "P", "P", "In", "In", "In", "In", "P", "P", "P", "P", "In", "In", "In", "In", "P", "P", "P", "P", "Pd", "Pd", "Pd", "Pd", "Pd", "P", "Nb", "Nb", "Pd", "Pd", "Nb", "Pd", "Pd", "Pd", "Pd", "Pd", "Pd", "Pd", "Nb", "Nb", "Nb", "Pd", "Pd", "Pd", "Pd", "Pd", "Pd", "Pd", "Pd", "Pd", "Nb", "Nb", "Nb", "Pd", "Pd", "Pd", "Pd", "Pd", "Pd", "Pd", "Pd", "Pd", "Nb", "Nb", "Nb", "Pd", "Pd", "Pd"], "cartesian_positions_angstrom": [[-10.432, -4.221, -15.978], [-6.251, -4.216, -15.974], [-10.464, -7.012, -15.905], [-6.222, -7.013, -15.91], [-2.071, -1.441, -15.863], [-6.264, -1.437, -15.855], [-4.17, -5.619, -14.663], [-4.164, -2.814, -14.651], [-8.336, -5.658, -14.618], [-8.351, -0.085, -14.541], [-4.166, 0.008, -14.597], [-8.344, -2.819, -14.614], [-2.168, -4.182, -13.289], [-6.172, -4.181, -13.294], [-6.028, -6.986, -13.161], [-10.664, -6.986, -13.166], [-2.002, -1.403, -13.063], [-6.34, -1.398, -13.058], [-8.343, -4.388, -12.45], [-4.17, -0.543, -12.248], [-4.172, -5.433, -12.141], [-8.342, -2.219, -12.067], [-8.348, -6.609, -11.837], [-4.175, -2.874, -11.84], [-6.155, -6.276, -10.42], [-10.543, -6.274, -10.421], [-2.15, -2.086, -10.327], [-6.195, -2.085, -10.32], [-6.196, -8.346, -8.865], [-6.265, -4.207, -8.874], [-10.505, -8.344, -8.863], [-10.432, -4.204, -8.876], [-0.002, -0.036, -7.316], [-4.176, 0.01, -7.44], [-8.349, -4.217, -7.391], [-4.174, -4.167, -7.392], [-4.175, -6.256, -5.905], [-8.349, -6.289, -5.909], [-8.349, -2.137, -5.892], [-4.174, -2.07, -5.927], [-6.262, -2.087, -4.428], [-2.087, -2.087, -4.428], [-6.262, -6.262, -4.428], [-10.436, -6.262, -4.428], [-10.436, -8.349, -2.952], [-6.262, -8.349, -2.952], [-6.262, -4.174, -2.952], [-2.087, -4.174, -2.952], [-4.174, -4.174, -1.476], [-8.349, -4.174, -1.476], [0.0, 0.0, -1.476], [-4.174, 0.0, -1.476], [-4.174, -2.087, 0.0], [-8.349, -2.087, 0.0], [-4.174, -6.262, 0.0], [-8.349, -6.262, 0.0], [-10.436, -6.262, 1.476], [-6.262, -6.262, 1.476], [-6.262, -2.087, 1.476], [-2.087, -2.087, 1.476], [-2.087, -4.174, 2.952], [-6.262, -4.174, 2.952], [-10.436, -8.349, 2.952], [-6.262, -8.349, 2.952], [-4.174, 0.0, 4.428], [0.0, 0.0, 4.428], [-4.174, -4.174, 4.428], [-8.349, -4.174, 4.428], [-8.345, -6.27, 5.913], [-4.177, -6.271, 5.892], [-4.167, -2.08, 5.893], [-8.35, -2.081, 5.914], [-2.097, -2.054, 7.395], [-6.244, -2.074, 7.378], [-10.448, -6.285, 7.378], [-6.247, -6.306, 7.392], [-6.237, -4.19, 8.808], [-2.134, -4.173, 8.811], [-6.248, -0.005, 8.891], [-2.074, -0.004, 8.938], [-8.362, -4.188, 10.226], [-4.19, -4.186, 10.352], [-8.308, -0.083, 10.431], [-8.359, -8.281, 10.431], [-4.072, -6.279, 11.842], [-4.221, -2.089, 11.838], [-8.305, -2.25, 11.907], [-8.342, -6.122, 11.921], [-6.231, 0.003, 12.941], [-2.074, -2.684, 12.922], [-6.225, -5.651, 12.922], [-6.271, -2.821, 12.904], [-10.376, -5.529, 12.906], [-2.06, -0.025, 13.456], [-8.323, -4.183, 14.181], [-4.088, -6.929, 14.257], [-8.238, -7.042, 14.288], [-4.147, -4.182, 14.236], [-4.221, -1.435, 14.258], [-8.389, -1.331, 14.285], [-2.086, -2.817, 15.628], [-6.234, -0.012, 15.666], [-6.206, -5.559, 15.634], [-6.245, -2.803, 15.606], [-10.4, -5.573, 15.61], [-2.057, -0.013, 15.739], [-8.302, -1.422, 16.99], [-8.338, -6.959, 17.002], [-4.144, -4.193, 16.91], [-4.154, -1.413, 17.028], [-4.141, -6.973, 17.037], [-8.323, -4.187, 16.919], [-2.063, -0.016, 18.396], [-10.39, -5.581, 18.322], [-6.246, -2.805, 18.309], [-2.042, -2.797, 18.324], [-6.229, -0.017, 18.364], [-6.254, -5.587, 18.338], [-8.32, -4.199, 19.651], [-4.143, -1.402, 19.689], [-4.147, -6.974, 19.708], [-4.144, -4.194, 19.647], [-8.317, -1.408, 19.704], [-8.323, -6.976, 19.728], [-2.076, -2.808, 21.018], [-6.235, -0.021, 21.071], [-6.221, -5.584, 21.046], [-10.419, -5.586, 21.042], [-6.217, -2.807, 21.012], [-2.054, -0.018, 21.101], [-8.319, -6.979, 22.467], [-4.146, -4.203, 22.384], [-8.321, -1.411, 22.412], [-4.141, -6.971, 22.381], [-8.318, -4.19, 22.314], [-4.147, -1.415, 22.383]]}}], "notes_on_the_results": {"notes": ["in cell 1 the two interfaces together are rich in the semiconductor's anions, as the search could choose among a face's endings and add atoms; a real contact with fewer to draw on could have another barrier", "the search could add or remove atoms at the chemical potentials given, as if from a reservoir, and the interface energy includes what that gained; had the two crystals been their only source, with pure elements left over, the same cells would give 0.80 J/m², or less if those elements reacted in turn"]}, "run_times": ["structure search with the learned potential PET-MAD, 2 runs (136 to 137 atoms): 785 to 860 s each on 16 vCPUs (AMD EPYC).", "r²SCAN relaxation in our DFT code (136 atoms): 260 s on 16 vCPUs (AMD EPYC).", "r²SCAN single point in our DFT code (136 atoms): 903 s on 16 vCPUs (AMD EPYC)."]}